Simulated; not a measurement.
{"formula": "C12H18Br4", "space_group": "Cc", "property": "point defect", "of": {"defect": "Te on Br's site", "site": ["Br", "4a", 0.2901, 0.46, 0.6397]}, "method": {"name": "r²SCAN+rVV10 supercell at one k-point, searched from several starting structures in PBEsol, corrected for its size, and set against HSE06's band edges", "program": "VASP 6.6.1, with our DFT code for the band edges and the permittivity, and pydefect 0.10.1 for the correction", "known_error": "Twenty-four acceptors' levels were 0.26 eV from measured ones on average, and mostly too deep; formation energies were 0.5 eV off for Schottky and Frenkel pairs, nearly all in halides, and a like calculation of neutral oxygen vacancies was 0.8 eV off."}, "notes": ["Charges from +3 to −1 were calculated, in a supercell of 204 atoms whose images lie 11.4 Å apart. There, at one mean-value k-point, away from Γ, VASP relaxed 17 defect structures with PBEsol, and then, with r²SCAN+rVV10, the best at each charge that the defect held. A relaxation stops, often at its first step in the second functional, once it is predicted to gain under 4 meV more in the first or 8 meV in the second, and that gain is counted. One that runs out of steps may have up to 50 meV left. The size correction (after Kumagai and Oba) uses a static permittivity of 2.9 to 3.2 by axis. Of three sites it is on the one that is lowest at a charge of −1, by 0.07 and 0.23 eV in PBEsol. Its other charges were started only there, and on another site its levels may differ. Of the four sites that Br has, only three were calculated.", "Only the nearest neighbours are listed, so longer bonds may be left out.", "The remaining notes are on the crystal's structure and ground state.", "In a crystal of molecules, the gap in r²SCAN+rVV10 was typically 35 to 45% narrower than by G₀W₀ in our tests."], "caution": "Some of these results are doubtful; see the notes after them.", "values": {"stable_charges": null, "transition_levels": null, "formation_energy_with_fermi_level_at_valence_band_top_eV": null, "formation_energy_with_fermi_level_in_mid_gap_eV": null}, "structure": {"cell": {"a": 6.545, "b": 31.113, "c": 7.548, "beta": 108.2}, "sites": [["C", "4a", 0, 0.0491, 0], ["C", "4a", 0.0085, 0.0815, 0.685], ["C", "4a", 0.1967, 0.1051, 0.2447], ["C", "4a", 0.2086, 0.1086, 0.7373], ["C", "4a", 0.2106, 0.0658, 0.1306], ["C", "4a", 0.2081, 0.1514, 0.7276], ["C", "4a", 0.3346, 0.1904, 0.0943], ["C", "4a", 0.3914, 0.2121, 0.9366], ["C", "4a", 0.3915, 0.4221, 0.3332], ["C", "4a", 0.4026, 0.1796, 0.7861], ["C", "4a", 0.4097, 0.1286, 0.3313], ["C", "4a", 0.4786, 0.1535, 0.1872], ["H", "4a", 0.0342, 0.3948, 0.899], ["H", "4a", 0.021, 0.017, 0.9513], ["H", "4a", 0.0443, 0.2709, 0.4905], ["H", "4a", 0.0487, 0.34, 0.3345], ["H", "4a", 0.0436, 0.0492, 0.6457], ["H", "4a", 0.0539, 0.1681, 0.6786], ["H", "4a", 0.0766, 0.1268, 0.1556], ["H", "4a", 0.1312, 0.0956, 0.3552], ["H", "4a", 0.1702, 0.1782, 0.043], ["H", "4a", 0.2333, 0.4362, 0.2646], ["H", "4a", 0.2682, 0.2361, 0.8747], ["H", "4a", 0.3184, 0.0707, 0.0474], ["H", "4a", 0.3629, 0.0918, 0.784], ["H", "4a", 0.3642, 0.3899, 0.3804], ["H", "4a", 0.3941, 0.1505, 0.4391], ["H", "4a", 0.3921, 0.4044, 0.0615], ["H", "4a", 0.4161, 0.1984, 0.6675], ["H", "4a", 0.4901, 0.132, 0.0766], ["Br", "4a", 0.2785, 0.3263, 0.7948], ["Br", "4a", 0.2901, 0.46, 0.6397], ["Br", "4a", 0.3119, 0.2344, 0.2777], ["Br", "4a", 0.3645, 0.02, 0.3069]], "relaxed_in": "r²SCAN+rVV10", "starting_structure": "a measured one from the Crystallography Open Database"}, "ground_state": {"method": "r²SCAN+rVV10", "program": "our DFT code", "energy_above_hull_meV_per_atom": 88, "magnetic_order": "none"}, "notes_on_the_results": {"notes": ["The band edges are HSE06's, by our DFT code, 5.4 eV apart. Aligned by the mean electrostatic potential, HSE06's valence-band top lies 0.48 eV below r²SCAN+rVV10's, and its conduction-band bottom 0.47 eV above r²SCAN+rVV10's, whose gap is 4.41 eV with the supercell's settings. Unless it is said below, a deep level stays put while those edges move, so its depth changes by that edge's shift.", "The defect's levels aren't settled, since at a charge of +1 a run didn't finish or didn't settle.", "The study goes on without counting those runs of the defect, so none of the numbers below is settled. As the Fermi level rises through the gap, the defect's charge goes from +1 to 0, then −1. (+1/0) lies 0.78 eV above the valence-band top and 4.58 eV below the conduction-band bottom. (0/−1) lies 2.97 eV above the valence-band top and 2.39 eV below the conduction-band bottom. A missing state could only deepen the acceptor level.", "At a charge of −1, it has 1 C at 2.20 Å, where Br had 1 C at 2.00 Å. At a charge of 0, with one unpaired electron and 82% of the atoms' spin on one Te, it has 1 C at 2.19 Å and 1 H at 2.67 Å, where Br had 1 C at 2.00 Å and 1 H at 2.48 Å. At a charge of +1, it has 1 C at 2.17 Å and 1 Br at 2.52 Å, where Br had 1 C at 2.00 Å, and lies 0.5 Å off the site, and one Br atom has moved 1.0 Å towards the defect's site.", "Formation energy, not settled: 2.86 eV with the Fermi level in mid-gap (2.08 eV at the valence-band top and 0.48 eV at the conduction-band bottom), with chemical potentials, counted from the elements at 0 K, of −1.18 eV for Te and −0.21 eV for Br, in equilibrium with elemental C, solid HBr from the Materials Project, solid CH₄ from the Materials Project and solid TeBr₄ from the Materials Project. By these energies the crystal can't form from Br₂ and H₂ at 1000 K and 1 bar (−1.08 eV for Br and −0.71 eV for H), so, of the growths that its competing phases allow, the one that needs the least of those gases is taken, whether or not it is the best. These energies put the crystal 88 meV per atom above its competing phases of other formulas, so it is taken as level with them, which narrows the chemical potentials' range or fixes them.", "At a charge of −1 the defect can capture a hole from the valence-band top, which frees 2.97 eV. Its luminescence isn't settled, since its levels aren't, so these numbers are only for information. The atoms then move, by 2.7 amu^½ Å in mass-weighted distance, and give 0.16 eV to phonons, so the emission peaks at 2.81 eV. Of that relaxation, 0.04 eV is the correction for the cell's size, mostly for the ions' polarisation beyond it. The motion and its forces are only those within the cell. By the forces that set off that motion, the phonons' mean energy is 87 meV, and so the Huang–Rhys factor is 1.8. That makes the band 0.27 eV wide at half its height in the cold, and 0.28 eV at 300 K. The two states' parabolas cross 12.8 eV up, which is the classical barrier to capture without light. Any error in HSE06's gap passes into these energies.", "At a charge of +1 at least one starting structure didn't settle, or rearranged the whole cell, and is left out."]}, "run_times": {"this_property": ["Our DFT code, r²SCAN single point, 2 runs (68 atoms): 12 s (15 k-points) and 27 s (60 k-points) on 16 vCPUs (AMD EPYC).", "Our DFT code, r²SCAN single point with band energies, 3 runs (68 atoms): from 17 s (15 k-points, bands at 13 k-points) to 29 s (15 k-points, bands at 35 k-points) on 16 vCPUs (AMD EPYC), summing to 65 s.", "Our DFT code, HSE06 single point with band energies (68 atoms, 9 k-points, bands at 2 k-points): 2.0 min on 32 vCPUs (AMD EPYC).", "Our DFT code, r²SCAN DFPT Γ-point phonons, permittivity and Born charges with their ground state (68 atoms, 15 k-points, further k-points of its own for the field's response): 5.5 min on 16 vCPUs (AMD EPYC).", "pydefect, finite-size charge corrections, 18 runs: 2 to 4 s each on 4 vCPUs (AMD EPYC), summing to 47 s.", "Its runs, timed or not, include those on the perfect crystal, and any on an element, but not those behind its hull of competing phases."]}}